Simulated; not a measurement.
{"formula": "La3Ta2O2N5", "space_group": "I4/mmm", "property": "spin–orbit splittings at the band edges", "method": {"name": "r²SCAN with spin–orbit coupling", "program": "dft", "known_error": "In our tests on 11 semiconductors with no atom heavier than tellurium, r²SCAN's split-off energies were typically 5% under the measured ones (in Carrier and Wei, arXiv:cond-mat/0403409), while its gaps are usually too narrow, and its spin splittings have had only one test against measurement (Sakano et al., arXiv:1205.3005)."}, "notes": ["The bands, and so the gap, were made self-consistent with spin–orbit coupling, with no atom moved.", "The crystal has an inversion, which with time reversal keeps every level twofold, so no band's spins are split.", "Coordinates of k are in the reciprocal axes of the conventional cell."], "values": {"r²SCAN_gap_without_the_coupling_eV": 0.83, "r²SCAN_gap_with_the_coupling_eV": 0.75, "valence_top_at": "zone-boundary point k = (0, 0, 1)", "conduction_bottom_at": "Γ", "valence_spin_splitting_meV": 0, "valence_spin_splitting_coefficient_α_eV_Å": 0, "conduction_spin_splitting_meV": 0, "conduction_spin_splitting_coefficient_α_eV_Å": 0}, "structure": {"cell": {"a": 4.069, "c": 20.657}, "sites": [["La", "2a", 0, 0, 0], ["La", "4e", 0, 0, 0.1819], ["Ta", "4e", 0, 0, 0.404], ["O", "4e", 0, 0, 0.2958], ["N", "2b", 0, 0, 0.5], ["N", "8g", 0, 0.5, 0.104]], "relaxed_in": "r²SCAN", "starting_structure": "a calculated one from the Alexandria database"}, "ground_state": {"method": "r²SCAN", "program": "dft", "energy_above_hull_meV_per_atom": 24, "magnetic_order": "none"}, "notes_on_the_results": {"notes": ["Without the coupling, neither edge is a threefold level that lies clear of the other bands, so no split-off energy is given.", "The remaining notes are on the crystal's structure and ground state.", "At its size, the gap in r²SCAN is typically 20 to 40% too narrow, by our tests, and can be under half the real one."]}, "run_times": {"this_property": ["r²SCAN+SOC single point with band energies (12 atoms, 100 k-points, with a search for the band edges over many further k-points): 11 s on 16 vCPUs (Intel Xeon)."]}}